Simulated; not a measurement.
{"formula": "HfRhAu2", "space_group": "P4/nmm", "property": "electric field gradients and quadrupole couplings", "method": {"name": "r²SCAN", "program": "dft", "known_error": "In our tests on 74 crystals, 83 quadrupole couplings of various elements lay typically 10% from the measured ones, and within 25% four times in five, though small ones can be far off."}, "notes": ["Spin–orbit coupling is left out, which can move the gradients at and beside Hf and Au. In our tests it moved some heavy elements' by next to nothing, and Bi's in Bi₂Se₃ by over half."], "caution": "Some of these results are doubtful; see the notes after them.", "values": {"sites": null}, "structure": {"origin_choice": 2, "cell": {"a": 4.152, "c": 7.915}, "sites": [["Hf", "2c", 0.25, 0.25, 0.2214], ["Rh", "2a", 0.75, 0.25, 0], ["Au", "2b", 0.75, 0.25, 0.5], ["Au", "2c", 0.25, 0.25, 0.7584]], "relaxed_in": "r²SCAN", "starting_structure": "a calculated one from the Alexandria database"}, "ground_state": {"method": "r²SCAN", "program": "dft", "energy_above_hull_meV_per_atom": 0, "magnetic_order": "none"}, "notes_on_the_results": {"notes": ["The gradients are for atoms at rest. Vzz is the tensor's principal value of largest size, in 10²¹ V/m², and η its asymmetry. C_Q is the size of eQVzz/h, for ¹⁹⁷Au, which has spin 3/2 and Q = +547 mb (Stone, IAEA, INDC(NDS)-0833, 2021). A site's number counts its element's sites in the structure's order. None is given as a value, since a gradient at Au didn't settle.", "The gradient at Au1 didn't settle, since its Vzz of about +0.22 changes by 0.14 on a coarser mesh of k-points.", "At Au2, Vzz = −9.16 along c and η = 0, so ¹⁹⁷Au has C_Q = 121 MHz and its NQR line at 60.5 MHz.", "By Löwdin's projections, Au2's d orbitals hold 9.61 electrons, and dxy + dx²−y² − (dxz + dyz)/2 − dz² is −0.05, with z along the axis of Vzz. These counts move charge from anions to cations, so they compare only between sites with like neighbours, and to about 0.03 electron. A positive imbalance makes Vzz more positive, but uneven p orbitals, which aren't counted, often outweigh it.", "Vzz at other sites: Hf +2.12, Rh +1.49.", "At another element's site that isn't called unsure, a coarser mesh of k-points may change the gradient by up to a quarter, or by 0.04 × 10²¹ V/m² where it is small."]}, "run_times": {"this_property": ["r²SCAN single point with electric field gradients (8 atoms, 2,744 k-points, 800 eV cutoff): 40 s on 16 vCPUs (AMD EPYC).", "r²SCAN single point with electric field gradients (8 atoms, 1,352 k-points, 800 eV cutoff): 2.4 min on 4 vCPUs (Intel Xeon).", "r²SCAN single point (8 atoms, 648 k-points): 18 s on 4 vCPUs (AMD EPYC).", "Together these used 21 vCPU-minutes."]}}